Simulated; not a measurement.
{"formula": "Si3N4", "space_group": "P31c", "property": "point defect", "of": {"defect": "Mn on Si's site", "site": ["Si", "6c", 0.082, 0.5125, 0]}, "method": {"name": "HSE06 supercell at one k-point, with the atoms relaxed from where r²SCAN left them after a search in PBEsol, and corrected for its size, with r²SCAN's changes of energy in a larger supercell of 168 atoms", "program": "VASP 6.6.1, with our DFT code for the band gap and the permittivities, and pydefect 0.10.1 for the correction", "known_error": "Twelve levels of V to Ni in five semiconductors, none an oxide or halide, lay 0.2 eV too near the valence band on average and up to 0.75; those tests had no larger supercell and no relaxation in the hybrid. This method failed a later check on 3d metals on a host atom's site, though it would have passed without the cases in Ge. It missed 10 of 29 measured levels, and we allowed at most a fifth. With each missed one put at a band edge, it was off by 22% of the gap on average, and a guess of mid-gap by 22%. That leaves out 16 more, which it hadn't settled or hadn't been run for. Of the 14 in hosts other than Ge it missed 1, and was off by 9%, against that guess's 22%."}, "notes": ["Where Mn has a partly filled d or f shell, its levels are less sure, since its starting structures and spins come from semilocal functionals, and a hybrid too can misplace such a shell.", "Only the nearest neighbours are listed, so longer bonds may be left out. An element's sites are numbered in the order in which the structure lists them.", "The remaining notes are on the crystal's structure and ground state.", "The gap in r²SCAN is typically 20 to 30% too narrow, by our tests."], "caution": "Some of these results are doubtful; see the notes after them.", "structure": {"cell": {"a": 7.752, "c": 5.62}, "sites": [["Si", "6c", 0.082, 0.5125, 0], ["Si", "6c", 0.0863, 0.8329, 0.2921], ["N", "2a", 0, 0, 0.2927], ["N", "2b", "1/3", "2/3", 0.9444], ["N", "6c", 0.0034, 0.6852, 0.0386], ["N", "6c", 0.0455, 0.3902, 0.2727]], "relaxed_in": "r²SCAN", "starting_structure": "a calculated one from the Materials Project"}, "values": {"host_band_gap_eV": 6.13, "stable_charges": [1, 0, -1, -2], "further_charges_may_be_stable": true, "transition_levels": [{"charges": "+1/0", "above_valence_band_eV": 0.82, "below_conduction_band_eV": 5.32}, {"charges": "0/-1", "above_valence_band_eV": 1.84, "below_conduction_band_eV": 4.29}, {"charges": "-1/-2", "above_valence_band_eV": 3.29, "below_conduction_band_eV": 2.85}], "capture_of_a_carrier": {"charge_before": -2, "captures": "hole", "zero_phonon_line_eV": 3.29, "relaxation_energy_eV": 0.86, "mean_phonon_energy_meV": 95, "huang_rhys_factor": 9.1, "classical_barrier_to_nonradiative_capture_eV": 1.73, "emission_peak_if_radiative_eV": 2.43, "emission_width_at_300_K_eV": 0.69}}, "ground_state": {"method": "r²SCAN", "program": "our DFT code", "energy_above_hull_meV_per_atom": 0, "magnetic_order": "none"}, "notes_on_the_results": {"notes": ["Charges from +3 to −3 were calculated, in a supercell of 84 atoms whose images lie 9.6 Å apart. There, at one mean-value k-point, away from Γ, VASP relaxed 104 defect structures with PBEsol, and then, with r²SCAN, the best at each charge that the defect held. A relaxation stops, often at its first step in the second functional, once it is predicted to gain under 4 meV more in the first or 8 meV in the second, and that gain is counted. One that runs out of steps may have up to 50 meV left. The size correction (after Kumagai and Oba) uses a static permittivity of 7.6 to 7.8 by axis. Each of two sites of Si had its own search through the charges. The numbers here are for the site Si1, on which the defect costs least in r²SCAN, to within 0.05 eV, at a charge of 0.", "VASP then relaxed the perfect cell and seven of the defect's structures in HSE06, on the same lattice. The perfect cell's atoms moved by up to 0.01 Å, which gained 0.00 eV, and the defect's structures were given the same moves beforehand. The valence-band top is the perfect cell's highest level, moved by r²SCAN's step from its k-point to the true top, and the gap of 6.1 eV is HSE06's by our DFT code.", "With r²SCAN, VASP also relaxed the states that are stable or nearly so in a larger supercell, of 168 atoms whose images lie 13.4 Å apart, and corrected them likewise. That changed their energies by −0.01 eV at +1, −0.01 eV at 0, −0.03 eV at −1 and −0.06 eV at −2. HSE06 wasn't run in that cell, and its energies at those charges are given the same changes.", "As the Fermi level rises through the gap, the defect's charge goes from +1 to 0, then −1, then −2. (+1/0) lies 0.82 eV above the valence-band top and 5.32 eV below the conduction-band bottom. (0/−1) lies 1.84 eV above the valence-band top and 4.29 eV below the conduction-band bottom. (−1/−2) lies 3.29 eV above the valence-band top and 2.85 eV below the conduction-band bottom.", "Counting from the valence-band top, the study from r²SCAN's energies, in the same gap, has (+1/0) at 1.41 eV; (0/−1) at 2.39 eV; (−1/−2) at 3.70 eV.", "At a charge of +1, with two unpaired electrons and 88% of the atoms' spin on one Mn, it has 4 N at 1.75 to 1.82 Å, where Si had 4 N at 1.74 Å. At a charge of 0, with three unpaired electrons and 93% of the atoms' spin on one Mn, it has 4 N at 1.78 to 1.88 Å, where Si had 4 N at 1.74 Å. At a charge of −1, with four unpaired electrons and 95% of the atoms' spin on one Mn, it has 4 N at 1.86 to 1.97 Å, where Si had 4 N at 1.74 Å. At a charge of −2, with five unpaired electrons and 96% of the atoms' spin on one Mn, it has 4 N at 1.96 to 2.01 Å, where Si had 4 N at 1.74 Å.", "In HSE06 some of the charge is in a band at a charge of +3, so that state is left out.", "At a charge of +3 the run of a structure that isn't among the stable ones in r²SCAN didn't finish soundly, and is left out.", "The defect's own relaxation in HSE06 gained 0.01 eV at +1, 0.01 eV at 0, 0.01 eV at −1, 0.00 eV at −2 and 0.02 eV at −3.", "At a charge of −2 the defect can capture a hole from the valence-band top, which frees 3.29 eV. The atoms then move, by 1.3 amu^½ Å in mass-weighted distance, and give 0.86 eV to phonons, so the emission peaks at 2.43 eV. Of that relaxation, 0.25 eV is the correction for the cell's size, mostly for the ions' polarisation beyond it. The motion and its forces are only those within the cell. By the forces that set off that motion, the phonons' mean energy is 95 meV, and so the Huang–Rhys factor is 9.1. That makes the band 0.67 eV wide at half its height in the cold, and 0.69 eV at 300 K. The two states' parabolas cross 1.7 eV up, which is the classical barrier to capture without light. Any error in HSE06's gap passes into these energies. Stiff modes rule the phonons' mean energy, so the Huang–Rhys factor is a lower bound. This isn't the light of a transition within Mn's own d or f shells, which wasn't calculated. In our one test, HSE06 put the emission of C in GaN 0.6 eV too low.", "The levels on the other site are only for information, and are from r²SCAN's energies in the first supercell, counted from HSE06's valence-band top. On Si2 it costs 0.23 eV more in mid-gap, and has (+1/0) at 1.38 eV; (0/−1) at 2.30 eV; (−1/−2) at 3.39 eV.", "HSE06 often makes so wide a gap too narrow, by a few tenths of an eV or, in the widest, by over 2 eV, so levels may lie further from one edge or both than is given, and one just inside the true gap may be missed.", "Another form of this crystal is 3 meV per atom lower, so this one may be unstable to a distortion that this supercell can't hold.", "The functionals r²SCAN and HSE06 agree that this defect can turn positive (a donor level) or negative (an acceptor level), and that it is stable at a charge of +1, 0, −1 and −2. A level counts here however deep it is, and needn't dope the crystal. Further charges may be stable in each. The defect has no settled list of charges in DD-RSH-CAM. Of the levels that can be compared, (+1/0) differs most: r²SCAN and HSE06 put it 23% and 13% of the way up their gaps, and differ by 10% of the gap. Levels that aren't settled in DD-RSH-CAM are left out of this comparison, and the functionals may differ more on those. These results aren't independent: each hybrid starts from r²SCAN's structures and spins and tries no other charge, and r²SCAN takes HSE06's band edges.", "Across a series of dopants on Si's site in this crystal, r²SCAN, HSE06 and DD-RSH-CAM mostly agree on the trend of the levels that all three give as values. Among 11 dopants, 38 pairs of those levels have the same charges and lie at least 5% of the gap apart in some functional, and all three put 37 of these pairs in the same order. That leaves out any level that one of them doesn't settle, on which they may agree less. On whether a dopant can turn positive, negative, both or neither anywhere in the gap, they agree for 6 of the 7 whose stable charges all three give."]}, "run_times": {"this_property": ["Our DFT code, r²SCAN single point (28 atoms, 36 k-points): 8 s on 4 vCPUs (AMD EPYC).", "Our DFT code, HSE06 single point with band energies (28 atoms, 24 k-points, bands at 1 k-point): 51 s on 16 vCPUs (AMD EPYC).", "Our DFT code, r²SCAN single point with band energies (28 atoms, 80 k-points, bands at 4 k-points): 10 s on 4 vCPUs (AMD EPYC).", "Our DFT code, r²SCAN DFPT Γ-point phonons, permittivity and Born charges with their ground state (28 atoms, 36 k-points, further k-points of its own for the field's response): 52 s on 16 vCPUs (AMD EPYC).", "pydefect, finite-size charge corrections, 119 runs: 2 to 4 s each on 4 vCPUs, summing to 4.1 min.", "Its runs, timed or not, include those on the perfect crystal, and the semilocal search for the defect's structures."]}}